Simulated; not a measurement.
{"material": "amorphous Zr₄₃Ti₃₈Nb₁₉ oxide", "nominal_atomic_percent": {"Nb": 6.14, "O": 67.69, "Ti": 12.28, "Zr": 13.89}, "how_its_cells_were_made": "The learned potential PET-MAD-S 1.6 cooled 6 melts of about 99 atoms (starting temperature 3400 to 3900 K) at 76 to 86 K/ps, with its pressure corrected to DFT's, to 45% of their starting temperature, and then to 300 K in a few ps. VASP, in r²SCAN+rVV10 without spin, then relaxed each glass's atoms and volume at 0 K. Springs kept the hot anions from pairing. So fast a quench leaves more disorder than a real glass has, and the composition may really crystallise or unmix.", "cell": "Number 6 of 6. One cell's values scatter about the glass's.", "atoms_in_the_cell": {"Nb": 6, "O": 67, "Ti": 12, "Zr": 14}, "structure": {"method": "A learned potential's quench, last relaxed in r²SCAN+rVV10 by our DFT code.", "cubic_cell_side_angstrom": 10.608, "positions_angstrom": {"Nb": [[8.81, 5.39, 7.76], [5.22, 2.57, 3.59], [6.74, 5.74, 3.83], [10.5, 10.32, 0.29], [2.86, 2.22, 0.17], [3.81, 1.31, 6.86]], "O": [[4.22, 9.16, 3.46], [6.05, 8.7, 6.7], [10.4, 0.5, 6.61], [6.39, 9.85, 4.38], [6.92, 1.79, 9.29], [10.13, 5.94, 6.51], [8.29, 10.32, 8.25], [1.47, 1.38, 3.64], [5.29, 5.88, 6.61], [8.58, 8.78, 2.76], [4.07, 6.12, 1.31], [1.94, 2.62, 9.19], [1.98, 1.63, 6.44], [8.88, 9.19, 10.51], [0.61, 9.11, 3.94], [3.56, 8.02, 5.92], [3.47, 0.23, 8.33], [1.08, 5.97, 1.59], [2.16, 3.2, 1.68], [10.21, 3.12, 5.78], [8.82, 10.37, 4.7], [9.03, 1.19, 10.59], [1.51, 3.95, 7.2], [9.41, 3.19, 8.47], [6.57, 6.91, 10.21], [3.51, 8.84, 0.64], [4.7, 5.65, 9.03], [4.66, 1.05, 2.62], [6.92, 3.66, 0.88], [7.62, 1.77, 6.41], [4.53, 2.96, 7.66], [0.68, 8.61, 0.94], [1.25, 1.12, 0.76], [4.22, 2.42, 5.06], [9.32, 6.54, 1.25], [4.05, 0.8, 0.13], [7.75, 6.85, 7.82], [5.89, 8.47, 1.8], [7.19, 0.06, 1.56], [2.59, 7.24, 3.1], [3.3, 10.51, 5.42], [0.32, 0.17, 9.08], [10.12, 0.25, 2.1], [6.82, 6.06, 2.02], [10.5, 6.67, 3.79], [5.46, 0.43, 6.47], [0.69, 4.13, 3.41], [1.28, 9.1, 6.62], [9.63, 5.55, 9.48], [7.69, 6.99, 4.77], [3.8, 8.24, 8.61], [9.12, 8.74, 6.54], [0.71, 8.05, 8.72], [2.54, 6.14, 7.06], [2.75, 5.04, 4.66], [7.18, 4.41, 9.06], [8.63, 4.73, 3.62], [4.03, 3.68, 10.4], [9.93, 3.66, 1.19], [7.81, 4.28, 6.54], [7.04, 1.67, 3.68], [6.4, 3.97, 4.52], [5.99, 9.61, 9.67], [9.43, 2.08, 3.34], [4.56, 3.97, 2.55], [1.88, 5.65, 9.7], [4.98, 6.52, 3.97]], "Ti": [[5.71, 10.17, 2.71], [4.77, 9.38, 5.36], [2.32, 7.86, 7.6], [9.96, 5.09, 2.38], [7.56, 0.16, 9.86], [4.13, 7.86, 2.01], [4.2, 9.8, 9.79], [0.96, 7.76, 2.69], [0.52, 2.14, 2.39], [3.96, 6.26, 5.55], [10.35, 9.52, 7.68], [8.47, 0.39, 2.98]], "Zr": [[3.01, 4.54, 8.6], [9.29, 8.21, 4.55], [0.36, 2.25, 7.67], [8.33, 2.98, 4.84], [2.74, 5.0, 2.59], [8.47, 3.2, 10.38], [7.49, 10.3, 6.35], [6.59, 3.04, 7.7], [1.28, 0.09, 5.16], [7.74, 7.85, 1.07], [0.8, 4.73, 5.5], [5.65, 5.11, 0.27], [5.8, 7.22, 8.25], [0.38, 6.71, 10.34]]}}, "density": {"method": "The volume that VASP's r²SCAN+rVV10 gave after the learned potential's quench.", "known_error": "It was 4% from the measured density (root mean square) in 45 oxide glasses and dense films.", "g_per_cm3": 4.84}, "thermal_conductivity": {"method": "Calculated by the harmonic theory of Allen and Feldman, in r²SCAN+rVV10 without spin, by our plane-wave PAW DFT code. That relaxed the cell's atoms again at its volume, to 0.003 eV/Å, and found its force constants by perturbation theory, at 500 eV and Γ. They were interpolated to 4×4×4 wavevectors, with the long-ranged forces of the Born charges. A mode's diffusivity sums its couplings to the others by the heat flux, and we gave that sum's delta function a Gaussian's standard deviation of 1.2 meV, which is four spacings of the lower half of the modes. The modes have Bose–Einstein statistics, and the structure is frozen at every temperature. Anharmonicity, the long free paths of sound waves, any electrons' heat and a film's interfaces are left out.", "known_error": "It usually reads low, and it failed its check on films. For about 55 bulk oxide glasses at room temperature, it gave a median 0.8 of the measured value, and 0.65 to 1.1 for eight in ten. About a quarter of those were measured as diffusivities, which we multiplied by our own heat capacities. For 19 oxide and nitride films the median was 0.8 too, but that range was 0.5 to 1.6, and it predicted the changes between one laboratory's films no better than assuming none. In–Zn and In–Ga–Zn oxides read 0.45 to 0.75, and no oxide of Hf or Zr could be checked. Other temperatures are nearly unchecked, and the cold values can be much lower still, as Si₃N₄'s was at 100 K.", "at_300_k_w_per_m_k": 1.05, "along_x_y_and_z_at_300_k_w_per_m_k": [1.06, 1.05, 1.05], "by_temperature_w_per_m_k": {"100 K": 0.486, "150 K": 0.701, "200 K": 0.859, "250 K": 0.973, "300 K": 1.05, "400 K": 1.16, "500 K": 1.22, "600 K": 1.25}}, "dielectric_response": {"method": "Perturbation theory in r²SCAN+rVV10 by our DFT code, on a shifted 2×2×2 mesh, with the ions' part from the harmonic modes at Γ. One soft mode can dominate that part in a cell.", "known_error": "These weren't themselves checked against measurements. In 356 oxide cells both constants were a median 2% above those of a method in VASP, whose static constant erred by about 25% against measured oxides. That one was 1.6 to 1.8 times too high for five of nine films with much La or Zr, and only 0.4 to 0.6 of the four highest measured constants, those of Nb₂O₅, SrTa₂O₆, LaLuO₃ and a bismuth borate.", "electronic_dielectric_constant": 5.11, "static_dielectric_constant": 25.4, "mean_born_charges_e": {"Nb": 6.16, "O": -2.62, "Ti": 5.0, "Zr": 5.6}}, "run_times": ["r²SCAN+rVV10 relaxation, perturbation theory with a field and Allen–Feldman sums in our DFT code (99 atoms): 471 s on 16 vCPUs (AMD EPYC)."]}